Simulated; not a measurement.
{"formula": "Sr2Ir3ZnSn4", "space_group": "P-4m2", "property": "plasma frequency and Fermi velocity", "method": {"name": "r²SCAN", "program": "The DFT code and BoltzTraP2 26.3.1", "known_error": "In our tests on 28 metals, its plasma frequencies missed the measured ones by 13% in the median and were mostly too high, most of all in the magnets Fe and FeSn, at 1.7 and 2.6 times the measured."}, "notes": ["BoltzTraP2 interpolated the bands from 594 irreducible k-points. The sums over the Fermi surface are at 300 K, without spin–orbit coupling. The plasma frequency is Drude's, unscreened. All electrons are taken to have one mean free path λ, which isn't calculated. Correlations that make electrons heavier are left out."], "structure": {"cell": {"a": 4.536, "c": 11.021}, "sites": [["Sr", "2g", 0, 0.5, 0.2494], ["Ir", "1a", 0, 0, 0], ["Ir", "2g", 0, 0.5, 0.6279], ["Zn", "1b", 0.5, 0.5, 0], ["Sn", "1c", 0.5, 0.5, 0.5], ["Sn", "1d", 0, 0, 0.5], ["Sn", "2g", 0, 0.5, 0.8676]], "relaxed_in": "r²SCAN", "starting_structure": "a calculated one from the Alexandria database"}, "values": {"plasma_frequency_eV": 4.04, "rms_fermi_velocity_1e5_m_per_s": 4.87, "resistivity_times_mean_free_path_1e-16_ohm_m2": 15.3, "lowest_plasma_frequency_eV": 2.55, "highest_plasma_frequency_eV": 4.61, "resistivity_times_mean_free_path_along_best_axis_1e-16_ohm_m2": 12.0, "resistivity_times_mean_free_path_along_worst_axis_1e-16_ohm_m2": 35.3}, "ground_state": {"method": "r²SCAN", "program": "dft", "energy_above_hull_meV_per_atom": 78, "magnetic_order": "none"}, "notes_on_the_results": {"notes": ["The plasma frequency is 4.61 eV in the ab plane and 2.55 along c, with a root mean square of 4.04. On their own k-mesh, these sums have 0.60 states per eV and atom at the Fermi level.", "The resistivity times λ is 12.0 × 10⁻¹⁶ Ω m² in the ab plane and 35.3 along c, with a harmonic mean of 15.3."]}, "run_times": {"this_property": ["r²SCAN single point with band energies (10 atoms, 196 k-points, bands at 42 k-points): 31 s on 4 vCPUs (AMD EPYC).", "r²SCAN single point with band energies, 6 runs (10 atoms, 196 k-points): from 15 s (bands at 234 k-points) to 42 s (bands at 320 k-points) on 16 vCPUs (AMD EPYC), summing to 2.8 min.", "BoltzTraP2, band interpolation and Boltzmann transport, 4 runs (10 atoms, 8 bands): from 3 s (234 irreducible k-points) to 4 s (594 irreducible k-points) on 4 vCPUs (AMD EPYC), summing to 15 s.", "Together these used 48 vCPU-minutes."]}}